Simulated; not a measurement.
{"formula": "CaSO4·2H2O", "space_group": "C2/c", "property": "spin–orbit splittings at the band edges", "method": {"name": "r²SCAN with spin–orbit coupling", "program": "dft", "known_error": "In our tests on 11 semiconductors with no atom heavier than tellurium, r²SCAN's split-off energies were typically 5% under the measured ones (in Carrier and Wei, arXiv:cond-mat/0403409), while its gaps are usually too narrow, and its spin splittings have had only one test against measurement (Sakano et al., arXiv:1205.3005)."}, "notes": ["The bands, and so the gap, were made self-consistent with spin–orbit coupling, with no atom moved.", "The crystal has an inversion, which with time reversal keeps every level twofold, so no band's spins are split.", "Coordinates of k are in the reciprocal axes of the conventional cell.", "The remaining notes are on the crystal's structure and ground state.", "The gap in r²SCAN+rVV10 is typically 20 to 30% too narrow, by our tests."], "caution": "The crystal's structure or ground state is in some doubt; see the notes after the results.", "structure": {"cell": {"a": 6.224, "b": 15.019, "c": 5.647, "beta": 115.06}, "sites": [["Ca", "4e", 0, 0.1681, 0.25], ["H", "8f", 0.2366, 0.4133, 0.244], ["H", "8f", 0.2492, 0.0024, 0.5886], ["S", "4e", 0, 0.6731, 0.25], ["O", "8f", 0.0866, 0.2712, 0.5929], ["O", "8f", 0.2036, 0.3827, 0.9205], ["O", "8f", 0.2195, 0.0662, 0.5775]], "relaxed_in": "r²SCAN+rVV10", "starting_structure": "a measured one from the Crystallography Open Database"}, "values": {"r²SCAN_gap_without_the_coupling_eV": 6.66, "r²SCAN_gap_with_the_coupling_eV": 6.66, "valence_top_at": "near k = (0, 0.5, 0)", "conduction_bottom_at": "Γ", "valence_spin_splitting_meV": 0, "valence_spin_splitting_coefficient_α_eV_Å": 0, "conduction_spin_splitting_meV": 0, "conduction_spin_splitting_coefficient_α_eV_Å": 0}, "ground_state": {"method": "r²SCAN+rVV10", "program": "dft", "energy_above_hull_meV_per_atom": 2, "magnetic_order": "none"}, "notes_on_the_results": {"notes": ["Without the coupling, neither edge is a threefold level that lies clear of the other bands, so no split-off energy is given.", "The remaining notes are on the crystal's structure and ground state.", "Learned potentials relaxed some other structures of this formula and put them higher, and DFT didn't calculate them, so one may still be lower."]}, "run_times": {"this_property": ["r²SCAN single point (24 atoms, 40 k-points): 8 s on 4 vCPUs (AMD EPYC).", "r²SCAN single point (24 atoms, 192 k-points): 7 s on 16 vCPUs (AMD EPYC).", "r²SCAN single point with band energies, 2 runs (24 atoms, 40 k-points): 7 s (bands at 29 k-points) and 8 s (bands at 97 k-points) on 16 vCPUs (AMD EPYC).", "r²SCAN+SOC single point with band energies (24 atoms, 40 k-points, with a search for the band edges over many further k-points): 15 s on 16 vCPUs (AMD EPYC).", "Together these used 10 vCPU-minutes."]}}